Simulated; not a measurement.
{"formula": "Cs2Co(SO4)2·6H2O", "space_group": "P2_1/c", "property": "refractive index and optical absorption", "method": {"name": "r²SCAN+U by independent particles, moved to HSE06's gap, without excitons, local fields, phonons or spin–orbit coupling", "program": "dft", "known_error": "We have no test on magnets, and in our tests on 54 other crystals with direct gaps over 1.2 eV, it missed the refractive index measured below the gap by 3% on average."}, "notes": ["In a magnet one shift for all transitions is crude, and those within an ion's own shell, which colour many such crystals, are missing.", "The onsets share the error of HSE06's gap. In our tests on 44 magnetic insulators of 3d metals, HSE06 missed the measured gap, mostly an edge of absorption, by 0.7 eV on average, and was usually too wide.", "Coordinates of k are in the reciprocal axes of the conventional cell.", "The remaining notes are on the crystal's structure and ground state.", "In our tests on oxides, the gap in r²SCAN with a U missed measured ones by 0.5 eV on average, and was about as often too wide as too narrow.", "r²SCAN+U can choose the wrong magnetic order, or give one to a crystal that really has none."], "caution": "The crystal's structure or ground state is in some doubt; see the notes after the results.", "values": {"refractive_index_at_long_wavelengths": 1.53, "electronic_permittivity": 2.34, "refractive_index_at_589_nm": 1.54, "refractive_index_at_589_nm_by_polarisation": {"at 34° from a": 1.53, "along b": 1.54, "at 17° from c": 1.54}, "birefringence_at_long_wavelengths": 0.011, "birefringence_at_589_nm": 0.011, "abbe_number": 77, "onset_of_direct_absorption_at_1_per_μm_eV": 6.88, "onset_above_band_gap_eV": 1.75, "onset_of_direct_absorption_at_10_per_μm_eV": 8.61, "direct_absorption_at_589_nm_per_μm": 0, "efficiency_of_an_ideal_solar_cell_0.5_μm_thick_by_direct_absorption_percent": 0.0}, "measured": ["Measured: refractive index 1.5085 (at 589 nm, middle principal value, 298 K).", "Measured: refractive index 1.5057 (at 589 nm, least principal value, 298 K).", "Measured: refractive index 1.5057 (Tutton's salt, at 589 nm, least principal value).", "Measured: refractive index 1.5237 (single crystal, at 434 nm, greatest principal value).", "Measured: refractive index 1.5132 (at 589 nm, greatest principal value, 298 K).", "Measured: size of the birefringence 0.0075 (monoclinic Tutton's salt, single crystal, at 589 nm)."], "structure": {"cell": {"a": 6.368, "b": 12.837, "c": 9.273, "beta": 107.55}, "sites": [["Cs", "4e", 0.3587, 0.1439, 0.6326], ["Co", "2a", 0, 0, 0], ["H", "4e", 0.0168, 0.6822, 0.6513], ["H", "4e", 0.0705, 0.5961, 0.7769], ["H", "4e", 0.0865, 0.13, 0.2363], ["H", "4e", 0.317, 0.1015, 0.21], ["H", "4e", 0.3079, 0.6411, 0.519], ["H", "4e", 0.3377, 0.5597, 0.4036], ["S", "4e", 0.2577, 0.6451, 0.1027], ["O", "4e", 0.0107, 0.1089, 0.8299], ["O", "4e", 0.0585, 0.6823, 0.1397], ["O", "4e", 0.1592, 0.1138, 0.1599], ["O", "4e", 0.1944, 0.5775, 0.9675], ["O", "4e", 0.2964, 0.566, 0.4968], ["O", "4e", 0.3855, 0.7357, 0.0767], ["O", "4e", 0.3992, 0.584, 0.2325]], "relaxed_in": "r²SCAN+U (U = 2.3 eV on Co)", "starting_structure": "a measured one from the Crystallography Open Database"}, "ground_state": {"method": "r²SCAN+U", "program": "dft", "energy_above_hull_meV_per_atom": 0, "magnetic_order": "ferromagnetic", "kind_of_order_is_decided_in_this_method": false}, "notes_on_the_results": {"notes": ["Every transition is moved up by 1.11 eV, which makes the least direct gap 5.13 eV, as in HSE06. That is also its band gap.", "The transition across r²SCAN+U's least direct gap, at the zone-boundary point k = (0.5, 0.5, −0.5), is forbidden or nearly so: its Kane energy 2|p|²/m is under 0.01 eV. No transition at that point up to 3.0 eV higher has a mean Kane energy of 1 eV.", "Direct absorption that is under 1 per μm, but can still matter in a thick piece, begins at the least direct gap of 5.13 eV.", "Some polarisation reaches 1 per μm at 6.01 eV, and each has done so by 6.96 eV. But they don't all reach it at once until 7.21 eV.", "Up to 12 eV, the mean ε₂, smoothed by 0.1 eV, has peaks of 0.15 at 7.3 eV and 2.6 at 11.3 eV.", "The remaining notes are on the crystal's structure and ground state.", "The magnetic order is undecided, since the lowest states are too close to rank with confidence."]}, "run_times": {"this_property": ["HSE06 single point with band energies (62 atoms, 8 k-points, bands at 5 k-points, spin-polarised): 75 s on 32 vCPUs (AMD EPYC).", "r²SCAN+U single point with independent-particle optics (62 atoms, 63 k-points, 320 bands, k·p interpolation between the k-points, spin-polarised): 3.3 min on 16 vCPUs (AMD EPYC).", "r²SCAN+U single point with independent-particle optics (62 atoms, 63 k-points, 1 k-point for the optics, 109 empty bands, spin-polarised): 3.1 min on 16 vCPUs (Intel Xeon).", "Together these used 2.4 vCPU-hours."]}}